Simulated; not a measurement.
{"formula": "NaCa2Cl5", "space_group": "Cmcm", "property": "orbital make-up of the electronic states", "method": {"name": "r²SCAN+rVV10, with Löwdin's projections of the states", "program": "our DFT code", "known_error": "In our tests on 61 crystals, our DFT code and VASP agreed within 0.05 eV on a centre and 1 point on a share nine times in ten, but another choice of orbitals often changes a share by 10 to 60% of itself, and typically moves a centre by 0.1 eV, or by 0.3 for an early metal's d and 0.7 for a metal's p."}, "notes": ["Our DFT code projects the states on free atoms' orbitals, made orthogonal by Löwdin's method, and our own script averages over energy, so counts and shares are approximate.", "A shell's centre is the mean energy of the middle 80% of its filled states, over all its element's atoms, and its marks are the means around their 10% and 90% points. Its count includes its share of the bonds, so a formally empty shell has one too.", "Energies are from the valence-band top, and states are counted down to −17 eV. A shell may have gaps between its marks, so its centre is a mean and needn't be a level. Weight in a distant band can pull a mark far out, and the centre too.", "The shares of the highest filled and the lowest empty state are means over any states that are degenerate with them. Those within 0.3 eV can differ, since a flatter band nearby can outweigh that state.", "The empty d shell of Ca is projected on for the shares, and not for the counts.", "The d shell of Ca is wide enough to take in part of the neighbours' states, so its weight in the filled states can be too high.", "The remaining notes are on the crystal's structure and ground state.", "The gap of a halide in r²SCAN+rVV10 is typically 25 to 35% too narrow, by our tests."], "caution": "Some of these results are doubtful; see the notes after them.", "values": {"filled_shells": {"Cl 3p": {"electrons_per_atom": 5.8, "centre_eV": -1.23, "lower_mark_eV": -2.2, "upper_mark_eV": -0.4}}, "shares_within_0.3_eV_of_the_valence_band_top_percent": {"Cl 3p": 96, "Ca 3d": 3, "the rest": 1}, "shares_within_0.3_eV_of_the_conduction_band_bottom_percent": {"Ca 3d": 3, "Cl 3p": 2, "the rest": 95}, "shares_of_the_highest_filled_state_percent": {"Cl 3p": 97, "Ca 3d": 2, "the rest": 1}, "shares_of_the_lowest_empty_state_percent": {"Ca 3d": 1, "the rest": 99}}, "structure": {"cell": {"a": 5.367, "b": 13.18, "c": 13.382}, "sites": [["Na", "4c", 0, 0.2076, 0.25], ["Ca", "8f", 0, 0.1403, 0.5612], ["Cl", "4c", 0, 0.7739, 0.25], ["Cl", "8f", 0, 0.052, 0.1192], ["Cl", "8f", 0, 0.318, 0.0589]], "relaxed_in": "r²SCAN+rVV10", "starting_structure": "a calculated one from the Alexandria database"}, "ground_state": {"method": "r²SCAN+rVV10", "program": "our DFT code", "energy_above_hull_meV_per_atom": 51, "magnetic_order": "none"}, "notes_on_the_results": {"notes": ["The rest of the states lies in shells that aren't named, such as most elements' outer s, or in no orbital, as between the atoms. At the conduction-band bottom it is so large that the named shells are a poor description. Most metals' empty p shells aren't projected on, so their neighbours' counts and shares take in part of that weight."]}, "run_times": {"this_property": ["Our DFT code, r²SCAN+rVV10 single point with density of states, 2 runs (16 atoms, 75 k-points, 605-point k-mesh for the density of states): 21 to 51 s each on 16 vCPUs.", "Of these, the runs added for the analysis of the shells (methods run: r²SCAN+rVV10) used 5.6 vCPU-minutes.", "Of these, the runs added for the analysis of the band edges (methods run: r²SCAN+rVV10) used 14 vCPU-minutes.", "A calculation may also rest on runs that weren't added for it."]}}